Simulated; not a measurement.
{"material": "A free film of wurtzite (P6₃mc) GaN with (10-10) faces, 7 layers of cations thick, at its crystal's own lattice, bare", "series": ["A free film of wurtzite (P6₃mc) GaN with (10-10) faces, at its crystal's own lattice, bare. What changes is the thickness.", "A free film of a compound in the phase wurtzite (P6₃mc) with (10-10) faces, 7 layers of cations thick, at its crystal's own lattice, bare. What changes is the compound."], "method": "Plane-wave PAW DFT in VASP 6.6.1, with static nuclei and a 600 eV cutoff, on a neutral periodic film of Ga14N14 with 14 Å of vacuum and a dipole correction. It was cut from the crystal's r²SCAN+rVV10 structure (indexed on a cell of 3.185, 3.185 and 5.188 Å at 90.0°, 90.0° and 120.0°), with a face of 3.185 × 5.188 Å at 90.0°. Energies are on a 3×3 k-mesh that is shifted off Γ. Levels are on a 6×4 one with Γ, which can miss a band's edge, and so are HSE06's energies, as differences from r²SCAN+rVV10's. One-shot HSE06 is HSE06's energy and levels on r²SCAN+rVV10's orbitals, without self-consistency. There is no vibrational energy, substrate or electrode. The learned potential PET-MAD, with an electrostatic term of ours, relaxed 212 arrangements of a face on 2 cuts of the crystal, with the inside held, and then 20 whole films. It also relaxed 2 starts made from the forms that like films take at another thickness or strain, in a smaller cell or in a like compound. With steps from PET-MAD, r²SCAN+rVV10 relaxed 2 structures, and this is the lowest that keeps the phase. The others ended +0.10 eV from it. No larger cell was searched, and no other phase unless this film or a like one fell into it. Every atom was free, with no symmetry. The other functionals' values are single points on that structure and on its crystal's. By our own marks, a film keeps its phase if at most a twentieth of its middle layers' bonds break, as few are new, and as vectors they lie within 0.28 Å of the crystal's on average. A bond that moves by over 1.2 Å counts as broken.", "known_errors": ["r²SCAN+rVV10's bare surface energies, as means over Wulff shapes, against 17 measured on oxides, nearly all by calorimetry on powders: 28% off on average (our mark is 25%), and 7 are too large in size; the changes between them are 79% off (mark 50%), and 37 of 49 go the right way. This missed our marks. The measurements disagree too: monoclinic ZrO2 has 3.45 J/m² by its heat of solution (Radha et al., 2009), and 1.93 by that of adsorbing water (Drazin and Castro, 2015).", "r²SCAN+rVV10's shifts of the outer atoms, against 18 from diffraction on TiO2, Al2O3, MgO and ZnO: 64% off on average (our mark is 40%), and 12 are too large in size; 16 of 18 have the right sign. This missed our marks.", "The crystals' ionisation energies in HSE06, one-shot or self-consistent, against 9 from photoemission on oxides and GaN: 7% off on average (our mark is 10%), and 3 are too large in size; the changes between them are 71% off (mark 50%), and 24 of 27 go the right way. This missed our marks.", "A search with twice the effort, from another seed, found a lower form, by over 0.02 J/m², in 0 of 40 bare films that keep their phase. The largest gain was 0.00 J/m², or 0% of their mean surface energy.", "The records give the forms so found, but a film with no such start may have missed as much.", "In PBEsol, Quantum ESPRESSO's energies for each area differ from VASP's by 1.1% on average, in 82 of our bare films.", "On average over the 22 of our bare GaN films that had both, one-shot HSE06 differs from self-consistent HSE06 by 0.2% in the energy for each area, +0.15 eV (+2.4%) in the ionisation energy and -0.00 eV (-0.1%) in the gap."], "thickness_at_the_crystal's_density_nm": 1.93, "r²SCAN+rVV10_phase": "Of the 32 bonds that its middle has as cut, it has broken 0, and it has made 0 new. As vectors they lie 0.01 Å from the crystal's. The coordination there is 4.0. So it keeps its phase.", "energies": {"about": "The film's energy over that of its crystal, for the area of its two faces, so it's their mean.", "surface_energy_J_per_m2": {"r²SCAN+rVV10": 2.096, "r²SCAN": 1.877, "PBEsol": 1.771, "LDA": 1.911, "one-shot HSE06": 1.793, "spread_as_percent_of_the_main_value": 16}, "the_compound's_usual_phase": "wurtzite (P6₃mc)", "the_film's_energy_over_that_phase's_crystal_meV_per_cation": {"r²SCAN+rVV10": 308.8, "r²SCAN": 276.5, "PBEsol": 261.0, "LDA": 281.5, "one-shot HSE06": 264.1}}, "r²SCAN+rVV10_stress": {"about": "The film's stress beyond its crystal's, as the mean of its two faces. It's positive where a face would shrink, and x is along the cell's first axis.", "surface_stress_N_per_m": {"xx": -2.1, "yy": -1.24, "xy": 0.0}}, "r²SCAN+rVV10_polarisation": {"cations'_mean_shift_against_the_anions_along_x_y_and_the_normal_A": {"in_the_crystal": [0.0, 0.64, 0.0], "in_the_film's_middle": [0.0, 0.642, 0.0]}, "about_that_shift": "The film's is the crystal's, plus the mean change in each middle cation's offset from the centre of the 5 anions that are its nearest in the unstrained crystal.", "that_shift_in_the_middle_along_the_crystal's_as_percent_of_it": 100}, "levels_eV": {"the_top's_vacuum_over_the_bottom's": {"r²SCAN+rVV10": 0.0, "r²SCAN": 0.0, "PBEsol": 0.0, "LDA": 0.0}, "about_the_edges": "Against the vacuum beside each face. The film's own edges are its last filled and first empty levels, wherever in the film they lie. The crystal's edges are those of the bulk, placed by the mean potential at the middle layers' cations, so they leave out surface states and confinement.", "the_film's_own_edges": {"r²SCAN+rVV10": {"top": {"ionisation_energy": 5.92, "electron_affinity": 3.93}, "bottom": {"ionisation_energy": 5.92, "electron_affinity": 3.93}, "gap": 2.0}, "one-shot HSE06": {"top": {"ionisation_energy": 6.5, "electron_affinity": 3.61}, "bottom": {"ionisation_energy": 6.5, "electron_affinity": 3.61}, "gap": 2.9}}, "the_crystal's_edges": {"r²SCAN+rVV10": {"top": {"ionisation_energy": 6.05, "electron_affinity": 3.77}, "bottom": {"ionisation_energy": 6.05, "electron_affinity": 3.76}, "gap": 2.28}, "one-shot HSE06": {"top": {"ionisation_energy": 6.59, "electron_affinity": 3.44}, "bottom": {"ionisation_energy": 6.59, "electron_affinity": 3.44}, "gap": 3.16}}}, "r²SCAN+rVV10_structure": {"about": "Coordinations are Hoppe's effective ones, with their weighted bond lengths. An anion's charge is Bader's, with its hydrogens'. A face's anions are those down to 1.2 Å under its outer layer of cations.", "space_group_within_0.05_A": "Pmn2_1", "its_cut_leaves_two_like_faces": true, "the_crystal": {"coordination": 4.0, "bond_A": 1.949, "bader_charge_e": 1.62, "anions": ["2 N on 4 cations at 1.95 Å, -1.62 e"]}, "layers_of_cations_from_the_top": {"coordination": [3.4, 4.0, 4.0, 4.0, 4.0, 4.0, 3.4], "bond_A": [1.901, 1.949, 1.947, 1.947, 1.947, 1.949, 1.902], "bader_charge_e": [1.57, 1.61, 1.62, 1.62, 1.62, 1.61, 1.57]}, "spacings_between_them_A": [2.681, 2.742, 2.75, 2.75, 2.742, 2.681], "their_changes_from_the_crystal's_percent": [-2.8, -0.6, -0.3, -0.3, -0.6, -2.8], "each_face's_anions_and_any_foreign_ones_inside": {"top": ["1 N on 3 cations at 1.86 Å, -1.54 e", "1 N on 4 cations at 1.94 Å, -1.59 e"], "bottom": ["1 N on 3 cations at 1.86 Å, -1.54 e", "1 N on 4 cations at 1.94 Å, -1.59 e"]}, "cell_A": [[3.185, 0.0, 0.0], [0.0, 5.188, 0.0], [0.0, 0.0, 31.4]], "fractional_positions": {"N": "0.4866 0.8751 0.7771; 0.9866 0.3700 0.7489; 0.9866 0.8764 0.6900; 0.4865 0.3745 0.6607; 0.4865 0.8764 0.6022; 0.9864 0.3763 0.5731; 0.9864 0.8768 0.5146; 0.4863 0.3768 0.4854; 0.4863 0.8764 0.4270; 0.9863 0.3764 0.3978; 0.9861 0.8746 0.3393; 0.4862 0.3765 0.3100; 0.4862 0.8702 0.2512; 0.9862 0.3753 0.2229", "Ga": "0.4867 0.5289 0.7691; 0.9866 0.9942 0.7515; 0.9865 0.5023 0.6885; 0.4866 0.9966 0.6613; 0.4865 0.5005 0.6020; 0.9865 0.9997 0.5732; 0.9863 0.5005 0.5145; 0.4863 0.0005 0.4855; 0.4863 0.4997 0.4268; 0.9862 0.0005 0.3980; 0.9862 0.4967 0.3388; 0.4860 0.0023 0.3115; 0.4862 0.4943 0.2485; 0.9862 0.0291 0.2309"}}, "run_times": ["a crystal's r²SCAN+rVV10 relaxation in VASP, with steps from PET-MAD (4 atoms): 391 s on 8 vCPUs (AMD EPYC).", "a search of the faces with the learned potential PET-MAD, 3 runs (28 atoms): 79 to 300 s each on 16 vCPUs (AMD EPYC, Intel Xeon).", "a film's r²SCAN+rVV10 relaxation in VASP, with steps from PET-MAD, 2 runs (28 atoms): 579 to 653 s each on 16 vCPUs (AMD EPYC).", "relaxations with the learned potential PET-MAD, 2 runs (28 atoms): 17 to 19 s each on 8 vCPUs (AMD EPYC).", "a film's single points in VASP, in r²SCAN+rVV10, r²SCAN, PBEsol and the LDA, with Bader's charges by critic2 (28 atoms): 539 s on 16 vCPUs (AMD EPYC).", "a film's one-shot HSE06 single point in VASP, after one in r²SCAN+rVV10 (28 atoms): 919 s on 16 vCPUs (AMD EPYC).", "a crystal's single points in VASP, in r²SCAN+rVV10, r²SCAN, PBEsol and the LDA, with Bader's charges by critic2, 2 runs (4 atoms): 149 to 286 s each on 8 vCPUs (AMD EPYC).", "a crystal's one-shot HSE06 single point in VASP, after one in r²SCAN+rVV10, 2 runs (4 atoms): 320 to 373 s each on 8 vCPUs (AMD EPYC)."]}